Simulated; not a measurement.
{"capacitor": "A film of polar (Pca2₁) Hf₀.₅Zr₀.₅O₂ (001), 8 cation planes thick, at −1% strain, between W(110) electrodes", "model": "It's a periodic stack at 0 K, which starts as one domain with abrupt, coherent interfaces, though the search may move their outermost anions. One slab of the electrode joins the film's top to the next image's bottom, which shorts the capacitor. The cell's area is 77.7 Å², each plane has 6 of the film's cations, and the electrodes are strained onto it. The alloy is one ordered arrangement, with the same composition in every layer, so its gap can differ from a random alloy's. The strain is biaxial, and counted from the stress-free polar bulk. Below, the bulk is a crystal that is held at the film's lattice in the plane, and relaxed across it. Unless a change is named, the film starts stoichiometric, with each face ending in half of a plane of O, one for each outermost cation. Polarisation is counted from the cubic fluorite's, with every O kept between its two planes of cations.", "method": "Plane-wave PAW DFT in VASP 6.6.1 at 520 eV, with 2 irreducible k-points, Gaussian smearing of 0.15 eV and no spin. For each face the learned potential PET-MAD proposed structures, from a basin-hopping search of the registry and the outermost atoms' places, at one orientation of the electrode. Where it found several low ones, they were ranked by three DFT steps each, in a film of 6 cation planes whose middle was held as in the bulk. The whole stack's atoms and its third cell vector were then relaxed in r²SCAN+rVV10, with PET-MAD proposing the steps. Every other method is a single point on that structure. A barrier is the distance from the Fermi level to the film's band edge, extrapolated to its outermost cations along the straight line of the electrostatic potential at its middle's atoms, whose slope is the field. In a polar (001) fluorite that line is fitted with a tail from each face, which falls to 31% a plane, so its field is the one that the middle would have without the faces' distortions. r²SCAN+rVV10's edges are those of a crystal that repeats the film's middle, on a Γ-centred mesh and without spin–orbit coupling. Each other method's edges are those, moved by its difference from r²SCAN+rVV10 in the bulk. r²SCAN+rVV10, PBEsol, LDA and RPBE, whose gaps are too small, are each self-consistent in the whole stack, as is TASK, whose gap is wider. The values with HSE06's edges keep r²SCAN+rVV10's potential and Fermi level in the stack. The polarisation is the Berry phase of the crystal that repeats the middle, and the displacement field adds the electrons' response to the film's field, by PBEsol's optical permittivity. A layer's offset is null where it lacks a fifth or more of the bulk's anions. A contact is a pair within 1.2 times the sum of its covalent radii, and isn't a bond where anions lie between two metals.", "known_errors": "These ideal interfaces miss our marks against measured ones, which are rough, oxidised and full of defects. Our 52 barriers with HSE06's edges are a mean of 0.6 eV (28%) off, counting three that we couldn't calculate as wholly wrong, and their changes between electrodes 0.47 eV (94%), with 71% of signs right. In GaN the Fermi level always came out too near the valence band, by up to 1.2 eV. In our own tests, HSE06 in the whole stack differed from its edges alone by a mean of 0.15 eV, and by up to 0.7 (25%). An electrode twice as thick moved two stacks' barriers by up to 0.07 eV (3%), and Quantum ESPRESSO matched VASP's PBEsol barriers to a mean of 0.01 eV (under 1%). The barriers' changes on switching also miss our mark. Eight are a mean of 0.7 eV (130%) from measured ones, which is worse than guessing no change. SrRuO₃'s screening length on BaTiO₃ is 2.1 and 3.4 times two measured ones. An electrode twice as thick moved two stacks' changes by 0.05 eV (14 and 10%). Faces of nearly the same energy can have very different barriers, and the search can miss a lower one. Between HfO₂, Hf₀.₅Zr₀.₅O₂ and ZrO₂ on one electrode, beyond the usual shift between those films, 30% of the barriers differed by over 0.25 eV (14% of their mean), and the worst by 2.5 eV, which can reverse the change on switching. So such a difference may come from the face that was found, and not from the film or electrode.", "numerical_checks": "The relaxation took 7 DFT points, and left a largest force of 0.021 eV/Å. With the faces' tails fitted, r²SCAN+rVV10's voltage across the film, as the top's barrier less the bottom's, is 0.40 V, where a plain line gives 0.22. A single point with spin ended with no moment over 0.05 µB. A finer k-mesh moves PBEsol's barriers by up to 0.018 eV (0.4% of its gap), and the voltage across the film from 0.368 to 0.372 V (by 1%).", "the_film's_bulk": {"lattice": "held at the film's in the plane", "atoms_in_its_cell": 12, "that_cell's_r²SCAN+rVV10_edges_A": [5.193, 4.985, 5.091], "angles_deg": [90.0, 90.0, 90.0], "gaps_eV": {"r²SCAN+rVV10": 4.61, "PBEsol": 4.03, "LDA": 3.98, "RPBE": 4.15, "TASK": 5.34, "HSE06": 5.77}, "the_polar_phase's_r²SCAN+rVV10_polarisation_across_the_film_uC_per_cm2": 57.8, "its_PBEsol_optical_permittivity": 5.23}, "the_electrodes": {"crystal": "bcc W", "face": "W(110)", "r²SCAN+rVV10_bulk_a_b_c_A": [3.153, 3.153, 3.153], "principal_strains_to_fit_the_film_percent": [1.1, -0.7], "atomic_planes": 5, "atoms_in_its_first_plane": {"W": 11}}, "on_switching": {"about": "The downward state is the upward one inverted. Each polarity has its own lowest interfaces, so these include any change in their bonding or registry, which a real electrode may not follow. The effective screening length is ε₀ times the barrier's change over the displacement field's, and is negative where that bonding outweighs the imperfect screening.", "either_electrode": {"electron_barrier_with_the_polarisation_pointing_away_less_towards_it_eV": {"r²SCAN+rVV10": -0.4, "PBEsol": -0.37, "LDA": -0.36, "RPBE": -0.38, "TASK": -0.43, "the_methods_agree_in_sign": "yes", "PBEsol_on_a_finer_k-mesh": -0.37}, "r²SCAN+rVV10_effective_screening_length_A": -0.029}}, "polarised_upwards": {"outcome": "It stays polar, with 105% of the bulk's polarisation across its middle.", "between_the_outermost_cation_planes_A": 17.75, "barriers_at_the_bottom_and_top_eV": {"HSE06's edges on r²SCAN+rVV10's line-up": {"for_electrons": [2.05, 2.45], "for_holes": [3.75, 3.35]}, "r²SCAN+rVV10": {"for_electrons": [1.63, 2.03], "for_holes": [3.01, 2.61]}, "PBEsol": {"for_electrons": [1.36, 1.73], "for_holes": [2.7, 2.33]}, "LDA": {"for_electrons": [1.31, 1.67], "for_holes": [2.7, 2.33]}, "RPBE": {"for_electrons": [1.43, 1.81], "for_holes": [2.75, 2.37]}, "TASK": {"for_electrons": [1.95, 2.39], "for_holes": [3.41, 2.98]}, "PBEsol_on_a_finer_k-mesh": {"for_electrons": [1.38, 1.75], "for_holes": [2.68, 2.31]}}, "upward_field_in_the_film_MV_per_cm": {"r²SCAN+rVV10": 2.3, "PBEsol": 2.1, "LDA": 2.0, "RPBE": 2.1, "TASK": 2.4}, "r²SCAN+rVV10_in_the_middle": {"upward_polarisation_of_its_structure_at_no_field_uC_per_cm2": 60.9, "upward_displacement_field_uC_per_cm2": 62.0, "strain_across_the_film_percent": -0.2}, "r²SCAN+rVV10_cation_planes_from_the_bottom": {"height_A": [0.0, 2.53, 5.08, 7.62, 10.16, 12.7, 15.23, 17.75], "cations'_offset_above_their_layer's_anions_A": [null, 0.29, 0.31, 0.31, 0.31, 0.32, 0.32, null], "that_offset_in_the_bulk_A": [0.3, 0.3, 0.3, 0.3, 0.3, 0.3, 0.3, 0.3], "states_at_the_Fermi_level_per_eV_and_cation": [0.089, 0.0046, 0.00024, 1.8e-05, 4.5e-05, 0.00056, 0.0076, 0.2], "cations'_mean_Bader_charge_e": [2.45, 2.67, 2.67, 2.67, 2.67, 2.67, 2.66, 2.28]}, "r²SCAN+rVV10_interfaces": {"bottom": {"outermost_cations_to_the_electrode's_first_plane_A": 2.82, "that_plane's_buckling_A": 0.23, "outermost_non-metals'_heights_beyond_those_cations_A": {"O": [1.14, 1.21, 1.23, 1.38, 1.38, 1.49]}, "contacts_from_the_film_to_the_electrode": [{"pair": "O–W", "per_nm2": 19.3, "shortest_and_mean_A": [2.07, 2.17]}, {"pair": "Zr–W", "per_nm2": 14.2, "shortest_and_mean_A": [2.95, 3.42]}, {"pair": "Hf–W", "per_nm2": 15.5, "shortest_and_mean_A": [2.96, 3.52]}], "Bader_charge_of_the_electrode's_nearer_half_e_per_nm2": 3.28, "outermost_non-metals'_mean_Bader_charges_e": {"O": -1.26}, "search": "PET-MAD relaxed 192 structures, and DFT tried 4. In J/m² over the chosen one they had 0.00, 0.04, 0.12, 0.14 in r²SCAN+rVV10, roughly, and 0.00, 0.04, 0.10, 0.15 on PET-MAD."}, "top": {"outermost_cations_to_the_electrode's_first_plane_A": 2.56, "that_plane's_buckling_A": 0.32, "outermost_non-metals'_heights_beyond_those_cations_A": {"O": [0.31, 0.36, 0.42, 0.45, 0.51, 0.9]}, "contacts_from_the_film_to_the_electrode": [{"pair": "O–W", "per_nm2": 9.0, "shortest_and_mean_A": [2.03, 2.1]}, {"pair": "Zr–W", "per_nm2": 15.5, "shortest_and_mean_A": [2.82, 3.25]}, {"pair": "Hf–W", "per_nm2": 15.5, "shortest_and_mean_A": [2.85, 3.29]}], "Bader_charge_of_the_electrode's_nearer_half_e_per_nm2": -0.12, "outermost_non-metals'_mean_Bader_charges_e": {"O": -1.26}, "search": "PET-MAD relaxed 192 structures, and DFT tried 4. In J/m² over the chosen one they had 0.00, 0.08, 0.13, 0.12 in r²SCAN+rVV10, roughly, and 0.00, 0.07, 0.09, 0.13 on PET-MAD."}}, "r²SCAN+rVV10_structure": {"formula": "O96Hf24Zr24W55", "cell_A": [[5.193, 0.0, 0.0], [0.005, 14.954, 0.0], [-0.351, -6.378, 32.009]], "only_these_atoms_are_printed": "those from 0.7 Å inside the outermost cations' planes to 3.7 Å outside", "atoms_x_y_z_A": "W 2.08 1.27 -2.94; W 3.38 8.01 -2.94; W 0.63 9.50 -2.93; W 3.85 5.46 -2.88; W 4.89 14.93 -2.86; W 2.43 13.42 -2.77; W 1.51 4.12 -2.76; W 0.97 6.74 -2.76; W 2.95 10.74 -2.74; W 0.02 12.05 -2.73; W 4.35 2.58 -2.71; O 1.35 14.86 -1.49; O 3.32 4.09 -1.38; O 4.14 13.61 -1.38; O 0.66 8.29 -1.23; O 3.24 9.18 -1.21; O 0.57 3.25 -1.14; Zr 2.40 2.56 -0.04; Hf 4.98 9.85 -0.04; Zr 2.37 7.57 -0.03; Hf 5.01 4.92 -0.01; Zr 2.51 12.46 0.02; Hf 5.05 14.90 0.10; O 0.75 11.54 0.61; O 3.35 0.91 0.67; O 3.34 5.90 0.68; Hf 0.02 2.47 17.70; Zr 2.72 5.07 17.73; Zr 2.67 14.88 17.74; Hf 0.16 7.60 17.74; Hf 0.12 12.61 17.75; Zr 2.79 9.71 17.83; O 2.12 7.01 18.06; O 4.71 5.72 18.10; O 0.72 0.63 18.17; O 3.28 1.80 18.19; O 4.08 11.15 18.26; O 1.46 11.24 18.64; W 2.11 7.20 20.17; W 4.85 5.74 20.18; W 0.71 0.35 20.18; W 3.16 1.79 20.22; W 4.02 11.25 20.31; W 1.31 12.62 20.33; W 1.53 9.88 20.35; W 4.41 8.53 20.35; W 3.61 13.96 20.35; W 2.56 4.45 20.48; W 0.26 3.11 20.49"}}, "run_times": ["r²SCAN+rVV10 relaxation of the film's bulk crystal in VASP, 2 runs (12 atoms): 962 to 974 s each on 32 vCPUs (AMD EPYC).", "r²SCAN+rVV10, PBEsol, LDA, RPBE, TASK band edges of the film's bulk crystal in VASP (12 atoms): 90 s on 32 vCPUs (Intel Xeon).", "HSE06 band edges of the film's bulk crystal in VASP (12 atoms): 2,795 s on 32 vCPUs (AMD EPYC).", "r²SCAN+rVV10 Berry phases and PBEsol optical permittivity of the film's bulk crystal in VASP (12 atoms): 911 s on 32 vCPUs (AMD EPYC).", "r²SCAN+rVV10 relaxation of an electrode's bulk crystal in VASP (2 atoms): 181 s on 16 vCPUs (AMD EPYC).", "search for an interface's structure with the learned potential PET-MAD, 2 runs (127 atoms): 791 to 877 s each on 32 vCPUs (AMD EPYC).", "first relaxation of a capacitor with the learned potential PET-MAD, 8 runs (163 to 199 atoms): 25 to 77 s each on 8 vCPUs (AMD EPYC).", "r²SCAN+rVV10 relaxation of a capacitor in VASP, with steps from PET-MAD, 8 runs (163 to 199 atoms): 1,466 to 3,191 s each on 32 vCPUs (AMD EPYC, Intel Xeon).", "r²SCAN+rVV10 single point of a capacitor in VASP, with Bader charges by critic2 (199 atoms): 2,135 s on 32 vCPUs (AMD EPYC).", "PBEsol, LDA, RPBE single points of a capacitor in VASP (199 atoms): 1,409 s on 32 vCPUs (AMD EPYC).", "PBEsol single point of a capacitor in VASP (199 atoms): 995 s on 32 vCPUs (AMD EPYC).", "r²SCAN+rVV10 single point of a capacitor with spin in VASP (199 atoms): 5,044 s on 32 vCPUs (AMD EPYC).", "TASK single point of a capacitor in VASP (199 atoms): 1,653 s on 32 vCPUs (AMD EPYC).", "r²SCAN+rVV10 band edges and Berry phase of a crystal that repeats the film's middle in VASP (12 atoms): 96 s on 32 vCPUs (AMD EPYC)."]}